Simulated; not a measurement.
{"formula": "C4H12N6NiS2", "space_group": "P2_1/c", "property": "electric field gradients and quadrupole couplings", "method": {"name": "r²SCAN+rVV10", "program": "our DFT code", "known_error": "In our tests on 74 crystals, 83 quadrupole couplings of various elements lay typically 10% from the measured ones, and within 25% four times in five, though small ones can be far off."}, "notes": ["The gradients are for atoms at rest. Vzz is the tensor's principal value of largest size. A coupling is the size of eQVzz/h, for the isotope's tabulated quadrupole moment Q (Stone, IAEA, INDC(NDS)-0833, 2021). A site's number counts its element's sites in the structure's order.", "The gradient at Ni is less sure than the known error says. In our repeats of gradients over 0.3 × 10²¹ V/m² that passed our other checks, our DFT code's and VASP's sizes differed by over a quarter at 17 of 48 sites of Ni and 12 of 44 of Ir, against 4% of all others.", "Our tests had no ²H, and no ¹⁴N in a molecule. Where water or a CH₃, NH₃ or NH₄ group turns, a measured coupling is an average, and can be far smaller."], "caution": "The crystal's structure or ground state is in some doubt; see the notes after the results.", "values": {"sites": {"Ni": {"Vzz_1e21_V_per_m2": -16.8, "asymmetry": 0.39, "isotope": "61Ni", "quadrupole_coupling_size_MHz": 65.9, "highest_NQR_line_MHz": 33.8}, "C1": {"Vzz_1e21_V_per_m2": 1.98, "asymmetry": 0.69}, "C2": {"Vzz_1e21_V_per_m2": 3.08, "asymmetry": 0.1}, "N1": {"Vzz_1e21_V_per_m2": 7.01, "asymmetry": 0.67, "Vzz_axis": "towards a neighbouring N", "isotope": "14N", "quadrupole_coupling_size_MHz": 3.47, "highest_NQR_line_MHz": 3.18}, "N2": {"Vzz_1e21_V_per_m2": 9.56, "asymmetry": 0.11, "Vzz_axis": "at 52° to its shortest bond (to C)", "isotope": "14N", "quadrupole_coupling_size_MHz": 4.72, "highest_NQR_line_MHz": 3.68}, "N3": {"Vzz_1e21_V_per_m2": -9.88, "asymmetry": 0.16, "Vzz_axis": "at 89° to the line to its nearest atom, an H", "isotope": "14N", "quadrupole_coupling_size_MHz": 4.89, "highest_NQR_line_MHz": 3.87}, "H1": {"Vzz_1e21_V_per_m2": 2.45, "asymmetry": 0.13, "isotope": "2H", "quadrupole_coupling_size_MHz": 0.169, "highest_NQR_line_MHz": 0.132}, "H2": {"Vzz_1e21_V_per_m2": 3.01, "asymmetry": 0.1, "isotope": "2H", "quadrupole_coupling_size_MHz": 0.208, "highest_NQR_line_MHz": 0.161}, "H3": {"Vzz_1e21_V_per_m2": 2.69, "asymmetry": 0.06, "isotope": "2H", "quadrupole_coupling_size_MHz": 0.186, "highest_NQR_line_MHz": 0.142}, "H4": {"Vzz_1e21_V_per_m2": 2.69, "asymmetry": 0.06, "isotope": "2H", "quadrupole_coupling_size_MHz": 0.186, "highest_NQR_line_MHz": 0.142}, "H5": {"Vzz_1e21_V_per_m2": 3.63, "asymmetry": 0.2, "isotope": "2H", "quadrupole_coupling_size_MHz": 0.251, "highest_NQR_line_MHz": 0.201}, "H6": {"Vzz_1e21_V_per_m2": 2.78, "asymmetry": 0.08, "isotope": "2H", "quadrupole_coupling_size_MHz": 0.192, "highest_NQR_line_MHz": 0.148}, "S": {"Vzz_1e21_V_per_m2": 19.2, "asymmetry": 0.34, "isotope": "33S", "quadrupole_coupling_size_MHz": 32.2, "highest_NQR_line_MHz": 16.4}}}, "structure": {"cell": {"a": 9.842, "b": 4.55, "c": 11.903, "beta": 120.98}, "sites": [["Ni", "2a", 0, 0, 0], ["C", "4e", 0.2334, 0.1106, 0.705], ["C", "4e", 0.3761, 0.7382, 0.3843], ["N", "4e", 0.023, 0.7432, 0.3809], ["N", "4e", 0.1104, 0.0925, 0.7179], ["N", "4e", 0.3678, 0.532, 0.2889], ["H", "4e", 0.0645, 0.6223, 0.3304], ["H", "4e", 0.1084, 0.603, 0.9365], ["H", "4e", 0.2861, 0.5906, 0.8371], ["H", "4e", 0.36, 0.6294, 0.4586], ["H", "4e", 0.4649, 0.5039, 0.2819], ["H", "4e", 0.4932, 0.6622, 0.9323], ["S", "4e", 0.2335, 0.1829, 0.0803]], "relaxed_in": "r²SCAN+rVV10", "starting_structure": "a measured one from the Crystallography Open Database"}, "ground_state": {"method": "r²SCAN+rVV10", "program": "our DFT code", "energy_above_hull_meV_per_atom": 178, "magnetic_order": "none"}, "notes_on_the_results": {"notes": ["By Löwdin's projections, N1's p orbital along the axis of Vzz holds 1.10 electrons, and the two across it 1.47 each on average; N2's p orbital along the axis of Vzz holds 0.98 electrons, and the two across it 1.46 each on average; N3's p orbital along the axis of Vzz holds 1.67 electrons, and the two across it 1.22 each on average. These counts move charge from anions to cations, so they compare only between sites with like neighbours, and to about 0.03 electron. In our tests such counts followed large changes of a gradient, but not always those of about 10%.", "The remaining notes are on the crystal's structure and ground state.", "In our tests on crystals of molecules, so narrow a gap in r²SCAN+rVV10 was typically 40 to 50% narrower than HSE06's."]}, "run_times": {"this_property": ["Our DFT code, r²SCAN+rVV10 single point with electric field gradients (50 atoms, 80 k-points): 16 s on 16 vCPUs (AMD EPYC).", "Our DFT code, r²SCAN+rVV10 single point (50 atoms, 80 k-points): 18 s on 16 vCPUs (AMD EPYC).", "Together these used 9.1 vCPU-minutes."]}}